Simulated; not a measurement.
{"formula": "KTlSe3", "space_group": "Cmc2_1", "property": "relaxed structure and formation energy", "method": {"name": "r²SCAN+rVV10", "program": "our DFT code"}, "notes": ["A learned potential took the relaxation's first steps, and DFT finished it. No distortion of lower symmetry was looked for, except any that an order of spins or orbitals brings, so the crystal may be unstable against one.", "The values with spin–orbit coupling rest on a further run, with no atom moved. All the others leave it out. In our tests on six compounds, our DFT code and VASP differed by 0.01 eV per atom on average in the coupling's effect on the formation energy.", "The hull is built from a list of measured and predicted phases of these elements, in the same method. Most of those were relaxed by a learned potential and then loosely by DFT, which in a few left the potential's cell as it was.", "Without spin–orbit coupling, which lowers free atoms of Tl, Pb, Bi and Po, the cohesive energy is too high.", "A label such as Se1 counts that element's sites, in the structure's order.", "The formation energy is relative to bcc K, hcp Tl and trigonal Se.", "Without spin–orbit coupling, a narrow gap in r²SCAN+rVV10 of a compound of Sb, Te, Hg or Tl can be too wide as well as too narrow.", "With spin–orbit coupling a gap in r²SCAN+rVV10 is usually too narrow, so it needn't be nearer the real one than the gap without."], "caution": "Some of these results are doubtful; see the notes after them.", "values": {"formation_energy_eV_per_atom": -0.624, "energy_above_hull_meV_per_atom": 22, "cohesive_energy_eV_per_atom": 2.9, "band_gap_eV": 0.56, "gap_is_direct": false, "least_direct_gap_eV": 0.65, "density_g_per_cm3": 5.48, "volume_Å3_per_atom": 29.12, "magnetic_order": "none", "formation_energy_with_spin_orbit_eV_per_atom": -0.597, "band_gap_with_spin_orbit_eV": 0.43, "least_direct_gap_with_spin_orbit_eV": 0.48, "dimensions_of_bonding": 3, "is_polar": true, "nearest_neighbours_Å": {"Se–Se": 2.4, "Tl–Se": 3.21, "K–Se": 3.26}, "neighbours": {"K": "8 Se at 3.26 to 3.49 Å and 1 Tl at 3.67 Å", "Tl": "8 Se at 3.21 to 3.84 Å and 1 K at 3.67 Å [2 more Se at 4.16 Å]", "Se1": "2 Se at 2.40 Å (100° apart), 2 K at 3.26 and 3.49 Å and 2 Tl at 3.47 and 3.84 Å", "Se2": "1 Se at 2.40 Å, 3 Tl (1 at 3.21, 1 at 3.38 and 1 at 3.53 Å) and 3 K (1 at 3.31, 1 at 3.35 and 1 at 3.42 Å)"}, "lowest_mixture_of_other_formulas": [{"formula": "KTlSe2", "space_group": "I4/mcm", "share_of_atoms": 0.8, "formation_energy_eV_per_atom": -0.808, "structure_is_from": "the Materials Project"}, {"formula": "Se", "share_of_atoms": 0.2}], "energy_above_that_mixture_meV_per_atom": 22}, "structure": {"cell": {"a": 7.554, "b": 10.294, "c": 7.491}, "sites": [["K", "4a", 0, 0.0964, 0], ["Tl", "4a", 0, 0.4228, 0.1972], ["Se", "4a", 0, 0.217, 0.5644], ["Se", "8b", 0.2438, 0.1598, 0.3741]], "relaxed_in": "r²SCAN+rVV10", "before_relaxation": {"source": "a calculated one, made by putting other elements into a structure from the Materials Project or the Crystallography Open Database and relaxing it with the learned potential PET-OMat", "space_group": "Cmc2_1", "cell": {"a": 7.692, "b": 10.607, "c": 7.664}, "sites": [["K", "4a", 0, 0.0925, 0], ["Tl", "4a", 0, 0.4198, 0.1916], ["Se", "4a", 0, 0.2193, 0.5612], ["Se", "8b", 0.2445, 0.1649, 0.3761]]}}, "notes_on_the_results": {"notes": ["With a gap as narrow as this crystal's, r²SCAN+rVV10 can put the wrong valley lowest, as it does in Ge.", "Through its 8 Se, Tl shares faces with 2 Tl, and corners with 8 Tl. That count leaves out K.", "Another structure of this formula, one from Alexandria in space group P1, lies 60 meV per atom above the crystal.", "No moments survive from a start with parallel spins.", "The band gap is indirect, from a point near k = (0, 1, 0.38) to a point near k = (0, 0.38, 0). The least direct gap lies at a point near k = (0, 0.45, 0). Here k is in the reciprocal axes of the conventional cell.", "Spin–orbit coupling changes the gap by at most a third, and on average narrows the direct gaps by under a third of the least one, so the bands are taken not to be inverted by it."], "on_the_method": {"known_error": "On compounds with a large volume per atom in our tests, it missed measured formation enthalpies by 0.06 eV per atom and volumes by 1.7% on average. Its competing phases and elements may have used any of our builds. Put on one zero, their energies agreed within 0.13 meV per atom in nine of ten, but about one magnetic run in fifty ended in another state."}}, "run_times": {"relaxation_and_ground_state": ["The learned potential PET-MAD, first guess at the structure, which DFT may not use (10 atoms): 11 s on 4 vCPUs (Intel Xeon).", "Our DFT code, r²SCAN+rVV10 single point, 3 runs (10 atoms): from 13 s (48 k-points) to 34 s (36 k-points, spin-polarised) on 4 vCPUs (Intel Xeon), summing to 72 s.", "Our DFT code, r²SCAN+rVV10 relaxation (10 atoms, 60 k-points, 8 steps): 17 s on 16 vCPUs (Intel Xeon).", "Our DFT code, r²SCAN+rVV10 single point with band energies (10 atoms, 72 k-points, bands at 103 k-points): 16 s on 16 vCPUs (Intel Xeon).", "Our DFT code, r²SCAN+rVV10 single point with band energies, 3 runs (10 atoms, 72 k-points): from 24 s (bands at 11 k-points) to 39 s (bands at 37 k-points) on 4 vCPUs (Intel Xeon), summing to 89 s.", "Our DFT code, r²SCAN+rVV10+SOC single point with band energies, 2 runs (10 atoms, 48 k-points): 26 s (bands at 13 k-points) and 34 s (with a search for the band edges over many further k-points) on 16 vCPUs (Intel Xeon).", "Together these used 36 vCPU-minutes."]}}